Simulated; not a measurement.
{"material": "amorphous Hf₇₇Si₂₃ oxynitride with 29% N", "family": "amorphous high-κ oxides", "design": {"base": "Hf", "second": "Si", "second_percent": 23, "third": null, "third_percent": 0, "fourth": null, "fourth_percent": 0, "nitrogen": 29}, "nominal_atomic_percent": {"Hf": 28.03, "N": 18.44, "O": 45.15, "Si": 8.37}, "method": "One cell of this glass, which learned potentials quenched from the melt and DFT then relaxed. One cell's values scatter about the glass's. Springs kept the hot anions from pairing. So fast a quench leaves more disorder than a real glass has, and the composition may really crystallise or unmix. VASP then calculated the cells in r²SCAN+rVV10 at one k-point, without spin. A cell counts as relaxed if no force is over 0.15 eV/Å. A learned potential proposes how the ions follow a strain or a field, and directions in which it slides are pinned. That can leave one cell's modulus a fifth too high. The moduli are Voigt's averages, an upper bound. Neighbours are counted within 1.32 times the cation's usual distance to its three nearest anions, and their means are over the cations. The mean bond length averages each kind of bond's median. The formation energy is from the elements' crystals and molecules, whose runs had their own cutoff and k-meshes, with no correction. The electrons' responses are plain r²SCAN's. The spectrum is of independent electrons on a finer mesh, with the empty bands raised by HSE06's shift. Tauc's line is fitted where α is 30,000 to 200,000 per cm, and no gap is given where it ends well below the cells' lowest transitions. The index is at 633 nm, from ε∞ in a finite field, with that spectrum's dispersion.", "check_against_measurements": {"summary": "Against measurements on dense films and bulk glasses of oxides and oxynitrides, this method's mean error, and its root-mean-square error in a change, were: density 1% low and 5% (45 cases); Young's modulus 18% low and 21% (29 cases); index 1% high and 3% (34 cases); dielectric constant κ 3% low and 37% (76 cases); Tauc gap 13% low and 23% (31 cases, and 1 with no value). Over amorphous materials of all sorts, they were 1% high and 2% for 50 bond lengths, and 1% high and 13% for 53 coordination numbers. No formation energy or thermal conductivity was compared.", "properties": {"density": {"bar": "met", "least_change_taken_as_resolved": "12%"}, "Young's modulus": {"bar": "missed, with an error in a change of 21% (23% among films), against a bar of 11% and 64% for predicting no change", "least_change_taken_as_resolved": "26%"}, "refractive index": {"bar": "missed, with an error in a change of 4.1% among films, against a bar of 3.5% and 19% for predicting no change", "least_change_taken_as_resolved": "7%"}, "dielectric constant κ": {"bar": "missed, with an error in a change of 37% (45% among films), against a bar of 15% and 90% for predicting no change", "least_change_taken_as_resolved": "57%"}, "Tauc gap": {"bar": "missed, with an error in a change of 23%, against a bar of 9% and 39% for predicting no change", "least_change_taken_as_resolved": "26%"}, "mean bond length": {"bar": "missed, with an error in a change of 2.7% among films, against a bar of 2% and 22% for predicting no change", "least_change_taken_as_resolved": "4%"}, "mean coordination number": {"bar": "missed, with an error in a change of 13% (15% among films), against a bar of 10% and 69% for predicting no change", "least_change_taken_as_resolved": "17%"}}}, "atoms_in_the_cell": {"Hf": 28, "N": 18, "O": 45, "Si": 8}, "density_g_per_cm3": 8.374, "youngs_modulus_gpa": 168.481, "mean_coordination": 5.639, "mean_bond_length_angstrom": 2.05, "formation_energy_ev_per_atom": -2.973, "static_dielectric_constant": 17.453, "refractive_index": 2.174, "tauc_gap_ev": 4.366, "bulk_modulus_gpa": 154.722, "shear_modulus_gpa": 63.891, "electronic_dielectric_constant": 4.545, "hse06_gap_between_levels_at_gamma_ev": 4.447, "failures": [], "structure_from_the_learned_potential": {"cubic_cell_side_angstrom": 10.733, "positions_angstrom": {"Hf": [[1.718, 3.192, 10.094], [7.808, 6.22, 3.789], [9.442, 3.628, 1.599], [4.207, 7.249, 2.626], [4.823, 2.305, 0.149], [5.543, 6.73, 6.29], [9.494, 10.666, 3.507], [0.536, 6.494, 2.736], [4.886, 7.723, 9.364], [4.579, 2.098, 5.249], [1.733, 0.007, 5.094], [6.869, 2.353, 3.223], [7.803, 8.132, 1.026], [10.492, 3.145, 4.496], [4.119, 10.235, 7.261], [10.229, 6.159, 10.411], [7.221, 0.866, 6.645], [1.559, 1.163, 1.794], [1.023, 8.834, 7.9], [7.573, 5.382, 9.076], [2.683, 5.057, 5.106], [6.39, 5.03, 1.121], [0.408, 4.58, 7.452], [10.68, 10.269, 10.469], [6.446, 9.583, 4.135], [4.992, 3.656, 8.068], [8.618, 8.373, 8.127], [2.09, 8.044, 0.321]], "N": [[4.497, 5.81, 8.096], [0.108, 10.62, 8.35], [2.699, 0.317, 3.317], [6.734, 2.632, 5.243], [5.422, 0.951, 3.485], [0.285, 8.253, 9.822], [4.217, 9.849, 9.283], [10.2, 8.024, 6.796], [7.007, 4.018, 7.644], [8.334, 4.797, 0.237], [2.384, 9.415, 6.514], [6.329, 0.877, 10.303], [6.651, 6.85, 2.237], [2.912, 2.909, 1.175], [1.143, 3.824, 5.654], [7.619, 10.187, 8.18], [4.811, 9.132, 2.994], [1.739, 4.953, 9.001]], "O": [[7.218, 7.011, 7.664], [7.578, 4.352, 2.836], [5.737, 3.913, 10.029], [10.494, 0.059, 1.829], [4.335, 0.265, 1.052], [8.006, 0.046, 4.932], [2.084, 5.026, 3.061], [6.774, 7.779, 4.933], [3.077, 1.131, 6.112], [2.721, 7.527, 8.964], [9.62, 5.46, 8.487], [6.824, 5.312, 5.321], [9.075, 4.085, 5.677], [0.134, 9.344, 4.444], [7.991, 9.455, 2.67], [2.029, 6.07, 6.825], [8.605, 9.89, 10.688], [4.083, 3.907, 6.231], [0.308, 2.735, 8.359], [3.579, 2.635, 9.268], [9.054, 1.371, 9.636], [1.183, 6.294, 0.789], [2.251, 7.753, 2.446], [9.485, 7.248, 4.158], [4.93, 8.33, 7.267], [1.77, 9.946, 0.675], [4.012, 7.52, 0.512], [8.517, 7.351, 9.879], [6.21, 6.396, 10.257], [3.754, 3.431, 3.832], [4.205, 6.501, 4.678], [9.61, 7.143, 1.518], [0.441, 2.621, 2.587], [9.041, 1.664, 7.027], [0.013, 1.129, 4.759], [5.336, 1.667, 7.309], [0.099, 4.106, 0.271], [6.131, 8.952, 0.055], [1.081, 6.838, 4.704], [8.73, 1.876, 2.749], [4.36, 5.199, 1.909], [0.941, 1.418, 10.578], [10.046, 4.827, 3.106], [5.608, 10.435, 5.825], [5.806, 3.074, 1.684]], "Si": [[3.27, 4.053, 2.38], [4.253, 10.693, 2.739], [2.816, 6.016, 8.261], [7.473, 3.953, 6.036], [5.241, 10.3, 10.514], [10.047, 1.4, 8.254], [7.797, 0.253, 9.699], [10.613, 7.865, 5.177]]}}, "structure_relaxed_by_dft": {"cubic_cell_side_angstrom": 10.71, "positions_angstrom": {"Hf": [[1.688, 3.212, 10.031], [7.827, 6.193, 3.765], [9.415, 3.591, 1.608], [4.178, 7.236, 2.625], [4.811, 2.324, 0.141], [5.567, 6.718, 6.283], [9.488, 10.61, 3.473], [0.513, 6.478, 2.742], [4.878, 7.705, 9.356], [4.551, 2.123, 5.221], [1.728, 0.007, 5.079], [6.875, 2.326, 3.228], [7.756, 8.055, 0.999], [10.474, 3.123, 4.486], [4.139, 10.207, 7.228], [10.226, 6.087, 10.366], [7.2, 0.85, 6.594], [1.568, 1.164, 1.76], [1.064, 8.815, 7.885], [7.528, 5.363, 9.093], [2.679, 5.068, 5.082], [6.363, 4.998, 1.153], [0.346, 4.605, 7.37], [10.639, 10.274, 10.43], [6.454, 9.55, 4.095], [4.973, 3.649, 8.04], [8.639, 8.354, 8.189], [2.061, 8.029, 0.326]], "N": [[4.455, 5.787, 8.123], [0.155, 10.618, 8.307], [2.692, 0.338, 3.309], [6.743, 2.646, 5.241], [5.414, 0.934, 3.505], [0.245, 8.244, 9.794], [4.191, 9.836, 9.257], [10.202, 7.996, 6.805], [6.973, 4.021, 7.636], [8.31, 4.764, 0.265], [2.402, 9.362, 6.464], [6.325, 0.883, 10.279], [6.608, 6.821, 2.266], [2.895, 2.912, 1.153], [1.167, 3.786, 5.631], [7.61, 10.157, 8.141], [4.82, 9.118, 2.946], [1.601, 5.03, 9.02]], "O": [[7.193, 7.025, 7.695], [7.547, 4.315, 2.848], [5.756, 3.918, 10.005], [10.449, 0.087, 1.783], [4.318, 0.306, 1.042], [7.976, 0.113, 4.845], [2.057, 5.019, 3.051], [6.771, 7.759, 4.932], [3.088, 1.115, 6.092], [2.694, 7.536, 8.938], [9.543, 5.429, 8.462], [6.883, 5.314, 5.324], [9.131, 4.09, 5.776], [0.156, 9.315, 4.43], [7.997, 9.397, 2.639], [2.006, 6.022, 6.814], [8.577, 9.812, 10.601], [4.098, 3.926, 6.204], [0.301, 2.763, 8.316], [3.557, 2.686, 9.24], [9.066, 1.339, 9.612], [1.173, 6.284, 0.811], [2.228, 7.757, 2.45], [9.487, 7.238, 4.172], [4.91, 8.294, 7.264], [1.752, 9.942, 0.666], [3.984, 7.509, 0.51], [8.499, 7.269, 9.889], [6.206, 6.413, 10.306], [3.74, 3.444, 3.814], [4.215, 6.486, 4.669], [9.555, 7.08, 1.543], [0.455, 2.614, 2.583], [9.02, 1.65, 6.998], [0.014, 1.111, 4.732], [5.322, 1.653, 7.271], [0.092, 4.087, 0.295], [6.097, 8.941, 0.062], [1.112, 6.815, 4.7], [8.726, 1.852, 2.723], [4.322, 5.199, 1.875], [0.936, 1.438, 10.533], [9.992, 4.81, 3.132], [5.654, 10.343, 5.828], [5.769, 3.045, 1.701]], "Si": [[3.238, 4.055, 2.36], [4.244, 10.681, 2.731], [2.77, 6.003, 8.27], [7.498, 3.953, 6.052], [5.221, 10.293, 10.484], [10.051, 1.404, 8.211], [7.776, 0.245, 9.656], [10.622, 7.845, 5.187]]}}, "run_times": ["melt and quench on the learned potential PET-MAD-S 1.6 (with VASP's single points, to correct its pressure), 6 runs (96 to 99 atoms): 6,655 to 10,117 s each on 4 vCPUs (AMD EPYC).", "r²SCAN+rVV10 relaxation in VASP, 6 runs (96 to 99 atoms): 291 to 3,542 s each on 16 vCPUs (AMD EPYC, Intel Xeon).", "r²SCAN response to a field in VASP, 4 runs (96 to 99 atoms): 1,149 to 2,459 s each on 16 vCPUs (AMD EPYC, Intel Xeon).", "r²SCAN+rVV10 force constants in VASP, 4 runs (96 to 99 atoms): 609 to 772 s each on 16 vCPUs (AMD EPYC).", "r²SCAN+rVV10 elastic constants in VASP, 6 runs (96 to 99 atoms): 822 to 2,411 s each on 16 vCPUs (AMD EPYC).", "HSE06 levels in VASP, 4 runs (96 to 99 atoms): 136 to 252 s each on 16 vCPUs (AMD EPYC, Intel Xeon).", "r²SCAN optical spectrum in VASP, 4 runs (96 to 99 atoms): 475 to 1,204 s each on 16 vCPUs (AMD EPYC, Intel Xeon)."]}